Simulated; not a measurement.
{"formula": "K2RhBr5", "space_group": "Cmcm", "property": "spin–orbit splittings at the band edges", "method": {"name": "r²SCAN with spin–orbit coupling", "program": "dft", "known_error": "In our tests on 11 semiconductors with no atom heavier than tellurium, r²SCAN's split-off energies were typically 5% under the measured ones (in Carrier and Wei, arXiv:cond-mat/0403409), while its gaps are usually too narrow, and its spin splittings have had only one test against measurement (Sakano et al., arXiv:1205.3005)."}, "notes": ["The bands, and so the gap, were made self-consistent with spin–orbit coupling, with no atom moved.", "The crystal has an inversion, which with time reversal keeps every level twofold, so no band's spins are split.", "Coordinates of k are in the reciprocal axes of the conventional cell."], "caution": "The crystal's structure or ground state is in some doubt; see the notes after the results.", "structure": {"cell": {"a": 11.245, "b": 9.518, "c": 9.4}, "sites": [["K", "8g", 0.2419, 0.2441, 0.25], ["Rh", "4a", 0, 0, 0], ["Br", "4c", 0, 0.9116, 0.25], ["Br", "8e", 0.2231, 0, 0], ["Br", "8f", 0, 0.259, 0.049]], "relaxed_in": "r²SCAN+rVV10", "starting_structure": "a calculated one, made by putting other elements into a structure from the Materials Project or the Crystallography Open Database and relaxing it with the learned potential PET-OMat"}, "values": {"r²SCAN_gap_without_the_coupling_eV": 0.96, "r²SCAN_gap_with_the_coupling_eV": 0.88, "valence_top_at": "zone-boundary point k = (1, 0, 0)", "conduction_bottom_at": "Γ", "valence_spin_splitting_meV": 0, "valence_spin_splitting_coefficient_α_eV_Å": 0, "conduction_spin_splitting_meV": 0, "conduction_spin_splitting_coefficient_α_eV_Å": 0}, "ground_state": {"method": "r²SCAN+rVV10", "program": "dft", "energy_above_hull_meV_per_atom": 37, "magnetic_order": "none"}, "notes_on_the_results": {"notes": ["Without the coupling, neither edge is a threefold level that lies clear of the other bands, so no split-off energy is given.", "The remaining notes are on the crystal's structure and ground state.", "In our tests on compounds of Rh, Ir, Pd, Pt or Au with oxygen or a halogen, so narrow a gap in r²SCAN+rVV10 was typically 45 to 65% narrower than HSE06's, which may itself be too wide."]}, "run_times": {"this_property": ["r²SCAN single point, 2 runs (16 atoms): 5 s (3×3×3 k-mesh) and 23 s (72 k-points) on 4 vCPUs.", "r²SCAN single point with band energies, 2 runs (16 atoms, 60 k-points): 16 s (bands at 29 k-points) and 32 s (bands at 70 k-points) on 4 vCPUs.", "r²SCAN+SOC single point with band energies (16 atoms, 32 k-points, with a search for the band edges over many further k-points): 21 s on 16 vCPUs (Intel Xeon).", "Together these used 11 vCPU-minutes."]}}